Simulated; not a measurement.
{"material": "amorphous Zr₆₁Al₃₉ oxide", "nominal_atomic_percent": {"Al": 13.9, "O": 64.35, "Zr": 21.75}, "how_its_cells_were_made": "The learned potential PET-MAD-S 1.6 cooled 6 melts of about 101 atoms (starting temperature 3600 to 4100 K) at 78 to 91 K/ps, with its pressure corrected to DFT's, to 45% of their starting temperature, and then to 300 K in a few ps. VASP, in r²SCAN+rVV10 without spin, then relaxed each glass's atoms and volume at 0 K. Springs kept the hot anions from pairing. So fast a quench leaves more disorder than a real glass has, and the composition may really crystallise or unmix.", "cells": 6, "density": {"method": "The volume that VASP's r²SCAN+rVV10 gave after the learned potential's quench.", "known_error": "It was 4% from the measured density (root mean square) in 45 oxide glasses and dense films.", "g_per_cm3": 4.78}, "thermal_conductivity": {"method": "Calculated by the harmonic theory of Allen and Feldman, in r²SCAN+rVV10 without spin, by our plane-wave PAW DFT code. That relaxed each cell's atoms again at its volume, to 0.003 eV/Å, and found its force constants by perturbation theory, at 500 eV and Γ. They were interpolated to 4×4×4 wavevectors, with the long-ranged forces of the Born charges. A mode's diffusivity sums its couplings to the others by the heat flux, and we gave that sum's delta function a Gaussian's standard deviation of 1.2 to 1.3 meV, which is four spacings of the lower half of the modes. The modes have Bose–Einstein statistics, and the structure is frozen at every temperature. Anharmonicity, the long free paths of sound waves, any electrons' heat and a film's interfaces are left out.", "known_error": "It usually reads low, and it failed its check on films. For about 55 bulk oxide glasses at room temperature, it gave a median 0.8 of the measured value, and 0.65 to 1.1 for eight in ten. About a quarter of those were measured as diffusivities, which we multiplied by our own heat capacities. For 19 oxide and nitride films the median was 0.8 too, but that range was 0.5 to 1.6, and it predicted the changes between one laboratory's films no better than assuming none. In–Zn and In–Ga–Zn oxides read 0.45 to 0.75, and no oxide of Hf or Zr could be checked. Other temperatures are nearly unchecked, and the cold values can be much lower still, as Si₃N₄'s was at 100 K.", "numerical_tests": "In tests on three to fourteen oxide cells each, other k-points, a higher cutoff or HSE06 moved the value at 300 K by under 2%. Twice the atoms moved Al₂O₃'s by 2%, and SiO₂'s by −1 ± 8%. VASP's force constants, with our own sum, agreed within 3% in two cells.", "at_300_k_w_per_m_k": 1.09, "its_standard_error_over_the_cells": 0.01, "by_cell_at_300_k_w_per_m_k": {"1": 1.11, "2": 1.05, "3": 1.06, "4": 1.1, "5": 1.1, "6": 1.12}, "thermal_diffusivity_at_300_k_mm2_per_s": 0.433, "by_temperature_w_per_m_k": {"100 K": 0.475, "150 K": 0.708, "200 K": 0.88, "250 K": 1.0, "300 K": 1.09, "400 K": 1.2, "500 K": 1.27, "600 K": 1.3}}, "minimum_thermal_conductivity": {"method": "Cahill and Pohl's formula, for comparison, with the speeds of sound from Voigt's averages of VASP's r²SCAN+rVV10 elastic constants. For those a learned potential proposed how the ions follow a strain.", "known_error": "For about 75 oxides and nitrides, the value at 300 K was a median 1.0 times the measured one, and 0.7 to 1.6 for eight in ten. Such cells' Young's moduli average about a fifth under the measured ones, so the speeds are probably a tenth low.", "longitudinal_and_transverse_speeds_km_per_s": [6.47, 3.47], "at_300_k_w_per_m_k": 1.2, "at_high_temperature_w_per_m_k": 1.4}, "thermodynamics": {"method": "Our harmonic sums over the same r²SCAN+rVV10 modes of our DFT code, at constant volume.", "known_error": "They weren't checked against measurements. They leave out anharmonicity, expansion, the glass transition and the configurational entropy.", "heat_capacity_j_per_g_k": {"100 K": 0.182, "150 K": 0.3, "200 K": 0.397, "250 K": 0.472, "300 K": 0.527, "400 K": 0.6, "500 K": 0.642, "600 K": 0.668}, "vibrational_entropy_at_300_k_j_per_k_and_mole_of_atoms": 16.6, "zero_point_energy_mev_per_atom": 76.4}, "vibrations": {"method": "Our sums over the same harmonic r²SCAN+rVV10 modes and Allen–Feldman diffusivities of our DFT code, with the cells pooled. A participation ratio is 1 where all atoms share a mode's energy equally.", "known_error": "They weren't checked against measurements. In four cells of various glasses, VASP's wavenumbers agreed within about 5 cm⁻¹ (root mean square). So small a cell describes the lowest band poorly, and overstates a localised mode's participation ratio.", "columns": ["per cent of the modes", "their mean diffusivity in mm²/s", "per cent of the conductivity at 300 K", "their mean participation ratio at Γ", "per cent of the infrared intensity at Γ, by the Born charges of every cell"], "by_wavenumber_per_cm": {"0 to 50": [0.6, 1.657, 3.5, 0.15, 0.1], "50 to 100": [3.8, 0.733, 9.0, 0.25, 0.8], "100 to 150": [6.9, 0.568, 12.2, 0.3, 1.7], "150 to 200": [8.0, 0.508, 12.4, 0.36, 3.2], "200 to 250": [8.3, 0.479, 11.6, 0.43, 5.4], "250 to 300": [8.5, 0.429, 10.2, 0.46, 8.6], "300 to 350": [7.8, 0.403, 8.3, 0.47, 10.6], "350 to 400": [7.7, 0.38, 7.3, 0.45, 11.1], "400 to 450": [7.6, 0.352, 6.2, 0.42, 9.9], "450 to 500": [7.4, 0.342, 5.4, 0.4, 11.7], "500 to 550": [6.7, 0.322, 4.2, 0.39, 9.3], "550 to 600": [5.4, 0.294, 2.8, 0.37, 6.1], "600 to 650": [4.4, 0.283, 2.0, 0.32, 5.4], "650 to 700": [4.0, 0.28, 1.6, 0.31, 4.4], "700 to 750": [4.1, 0.268, 1.4, 0.25, 4.3], "750 to 800": [3.5, 0.261, 1.1, 0.22, 2.6], "800 to 850": [2.7, 0.201, 0.5, 0.15, 2.2], "850 to 900": [1.6, 0.157, 0.2, 0.07, 1.9], "900 to 950": [0.6, 0.111, 0.1, 0.04, 0.5], "950 to 1000": [0.1, 0.065, 0.0, 0.02, 0.1]}}, "dielectric_response": {"method": "Perturbation theory in r²SCAN+rVV10 by our DFT code, on a shifted 2×2×2 mesh, with the ions' part from the harmonic modes at Γ. One soft mode can dominate that part in a cell, so these are medians over every cell.", "known_error": "These weren't themselves checked against measurements. In 356 oxide cells both constants were a median 2% above those of a method in VASP, whose static constant erred by about 25% against measured oxides. That one was 1.6 to 1.8 times too high for five of nine films with much La or Zr, and only 0.4 to 0.6 of the four highest measured constants, those of Nb₂O₅, SrTa₂O₆, LaLuO₃ and a bismuth borate.", "electronic_dielectric_constant": 4.12, "static_dielectric_constant": 18.8, "mean_born_charges_e": {"Al": 3.01, "O": -2.33, "Zr": 4.99}}, "run_times": ["r²SCAN+rVV10 relaxation, perturbation theory with a field and Allen–Feldman sums in our DFT code, 6 runs (101 atoms): 423 to 528 s each on 16 vCPUs (AMD EPYC)."]}